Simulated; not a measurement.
{"formula": "AgAuF4", "space_group": "Fddd", "property": "phonon spectrum", "method": {"name": "harmonic phonons by finite displacements in r²SCAN", "program": "The DFT code for the forces and phonopy 4.13 for the interpolation, with our own scripts for the force constants and sums", "known_error": "In our tests of r²SCAN on insulators without moments, the highest optical frequency at Γ, without any longitudinal shift, was typically 1.3% from the measured one (91 crystals) and the entropy at 298 K 1.2% (62), with nine in ten within about 6 and 4%, but one soft polar mode was 30% too low."}, "notes": ["The force constants are from frozen waves at 5 distinct wavevectors, on a superlattice that is at least 11 Å across.", "The LO–TO splitting is from Born charges and ε∞ found by perturbation theory with r²SCAN.", "The optical frequencies at Γ are without the shift of the longitudinal modes.", "The sums over the modes are given whether or not the crystal survives to each temperature, and leave out anharmonicity and thermal expansion.", "An instability between the calculated wavevectors could be missed, as could a weak one to a uniform strain.", "The Debye temperature is that of a Debye spectrum with the same mean frequency, and can lie far from the usual one, which rests on the sound waves.", "The dispersion's lines are in the reciprocal axes of the conventional cell, and run from Γ up to the wave that doubles the primitive cell. A point with * is interpolated, which is least sure for the lowest branches, and can make a real mode imaginary. At ζ = 0 the longitudinal modes have their shift for that direction.", "Wavevectors q are in the reciprocal axes of the conventional cell.", "The values leave out spin–orbit coupling.", "The remaining notes are on the crystal's structure and ground state.", "r²SCAN puts Cu's and Ag's filled d levels too high, so such a compound's gap is typically 1 to 2 eV too narrow, and can close."], "structure": {"origin_choice": 2, "cell": {"a": 7.063, "b": 9.338, "c": 10.94}, "sites": [["Ag", "8a", 0.125, 0.125, 0.125], ["Au", "8b", 0.125, 0.125, 0.625], ["F", "32h", 0.0781, 0.3621, 0.9954]], "relaxed_in": "r²SCAN", "starting_structure": "a calculated one from the Alexandria database"}, "values": {"has_imaginary_modes": false, "highest_frequency_cm-1": 590, "optical_frequencies_at_gamma_cm-1": [53, 56, 56, 59, 66, 73, 85, 94, 95, 119, 132, 134, 143, 147, 181, 190, 194, 217, 241, 245, 251, 256, 261, 269, 275, 510, 511, 522, 535, 540, 543, 543, 549], "highest_longitudinal_frequency_at_gamma_cm-1": 590, "frequencies_at_zone_boundary_cm-1": {"q = (0, 0, 1)": [33, 33, 40, 40, 57, 57, 59, 59, 75, 75, 98, 98, 134, 134, 141, 141, 145, 145, 207, 207, 230, 230, 247, 247, 257, 257, 273, 273, 502, 502, 521, 521, 556, 556, 574, 574], "q = (1, 0, 0)": [36, 36, 40, 40, 54, 54, 73, 73, 82, 82, 98, 98, 134, 134, 154, 154, 156, 156, 218, 218, 227, 227, 239, 239, 249, 249, 273, 273, 501, 501, 519, 519, 558, 558, 564, 564], "q = (1/2, 1/2, 1/2)": [37, 37, 43, 50, 54, 59, 59, 82, 86, 88, 110, 111, 112, 129, 133, 149, 161, 167, 209, 219, 229, 234, 237, 243, 249, 255, 259, 270, 508, 508, 521, 531, 544, 544, 554, 578], "q = (0, 1, 0)": [38, 38, 43, 43, 59, 59, 66, 66, 75, 75, 107, 107, 125, 125, 136, 136, 168, 168, 217, 217, 227, 227, 243, 243, 260, 260, 269, 269, 510, 510, 532, 532, 540, 540, 547, 547]}, "dispersion_cm-1": {"(ζ, 0, 0)": {"ζ = 0": [0, 0, 0, 53, 55, 56, 59, 66, 73, 85, 94, 95, 119, 132, 143, 147, 149, 181, 190, 194, 217, 241, 245, 251, 256, 264, 269, 275, 510, 511, 522, 535, 540, 543, 549, 590], "ζ = 1/2*": [27, 31, 41, 46, 57, 61, 74, 79, 87, 88, 109, 111, 114, 121, 134, 154, 159, 173, 210, 220, 220, 236, 236, 239, 248, 257, 260, 271, 503, 509, 520, 530, 546, 551, 551, 582], "ζ = 1": [36, 36, 40, 40, 54, 54, 73, 73, 82, 82, 98, 98, 134, 134, 154, 154, 156, 156, 218, 218, 227, 227, 239, 239, 249, 249, 273, 273, 501, 501, 519, 519, 558, 558, 564, 564]}, "(0, ζ, 0)": {"ζ = 0": [0, 0, 0, 53, 55, 56, 66, 73, 77, 85, 94, 95, 119, 132, 134, 143, 147, 181, 190, 194, 241, 245, 250, 251, 256, 261, 269, 275, 510, 511, 522, 535, 540, 543, 543, 549], "ζ = 1/2*": [22, 26, 41, 49, 52, 56, 66, 70, 72, 91, 98, 104, 115, 130, 135, 140, 152, 180, 199, 205, 232, 243, 248, 248, 255, 263, 266, 273, 509, 511, 525, 535, 540, 541, 544, 549], "ζ = 1": [38, 38, 43, 43, 59, 59, 66, 66, 75, 75, 107, 107, 125, 125, 136, 136, 168, 168, 217, 217, 227, 227, 243, 243, 260, 260, 269, 269, 510, 510, 532, 532, 540, 540, 547, 547]}, "(0, 0, ζ)": {"ζ = 0": [0, 0, 0, 53, 55, 56, 59, 73, 80, 85, 94, 95, 119, 132, 134, 144, 147, 181, 190, 194, 217, 241, 245, 254, 256, 261, 269, 275, 510, 511, 522, 535, 543, 543, 549, 581], "ζ = 1/2*": [18, 19, 37, 47, 53, 57, 61, 66, 71, 79, 96, 110, 116, 133, 135, 142, 144, 168, 197, 200, 228, 235, 239, 256, 257, 260, 269, 275, 503, 507, 521, 526, 548, 553, 561, 580], "ζ = 1": [33, 33, 40, 40, 57, 57, 59, 59, 75, 75, 98, 98, 134, 134, 141, 141, 145, 145, 207, 207, 230, 230, 247, 247, 257, 257, 273, 273, 502, 502, 521, 521, 556, 556, 574, 574]}}, "density_of_states": {"bin_width_cm-1": 40, "percent_of_modes": [5, 20, 9, 12, 4, 12, 15, 0, 0, 0, 0, 0, 6, 13, 3]}, "mean_frequency_cm-1": 231, "mean_frequency_by_element_cm-1": {"Ag": 77, "Au": 142, "F": 293}, "debye_temperature_of_the_mean_frequency_K": 444, "widest_gap_cm-1": 226, "branch_groups": [{"branches": 18, "range_cm-1": [0, 181], "kinetic_energy_percent": {"F": 41, "Ag": 33, "Au": 26}}, {"branches": 10, "range_cm-1": [190, 275], "kinetic_energy_percent": {"F": 93}}, {"branches": 2, "range_cm-1": [501, 511], "kinetic_energy_percent": {"F": 100}}, {"branches": 6, "range_cm-1": [518, 590], "kinetic_energy_percent": {"F": 88, "Au": 11}}], "zero_point_energy_meV_per_atom": 43.1, "vibrational_free_energy_meV_per_atom": {"50 K": 42, "100 K": 37, "200 K": 18, "298 K": -11, "600 K": -140, "1000 K": -369}, "vibrational_entropy_J_per_K_mol_atoms": {"50 K": 5.4, "100 K": 12.7, "200 K": 24.1, "298 K": 32.3, "600 K": 48.4, "1000 K": 60.9}, "isochoric_heat_capacity_J_per_K_mol_atoms": {"50 K": 7.8, "100 K": 13.6, "200 K": 19.2, "298 K": 21.7, "600 K": 24.0, "1000 K": 24.6}, "isochoric_specific_heat_at_298_K_J_per_g_K": 0.342, "mean_on_site_force_constant_N_per_m": {"Ag": 49, "Au": 531, "F": 128}, "rms_displacement_along_one_axis_at_298_K_Å": {"Ag": 0.153, "Au": 0.113, "F": 0.15}, "rms_displacement_along_one_axis_at_0_K_Å": {"Ag": 0.051, "Au": 0.036, "F": 0.069}, "rms_displacement_by_axis_at_298_K_Å": {"Ag": {"a": 0.107, "b": 0.176, "c": 0.166}, "Au": {"a": 0.098, "b": 0.119, "c": 0.12}, "F": {"a": 0.134, "b": 0.162, "c": 0.153}}}, "ground_state": {"method": "r²SCAN", "program": "dft", "energy_above_hull_meV_per_atom": 41, "magnetic_order": "none"}, "notes_on_the_results": {"notes": ["The zone's boundary is listed only where a wave doubles the cell. The softest mode there has 48% of its kinetic energy on Au, 27% on F and 25% on Ag. F moves furthest.", "The remaining notes are on the crystal's structure and ground state.", "The crystal lies 41 meV per atom above another structure of this formula, a measured one (COD 4331391) in space group I4/mcm."]}, "run_times": {"this_property": ["r²SCAN single point (12 atoms, 6×6×6 k-mesh): 25 s on 4 vCPUs (Intel Xeon).", "r²SCAN single point, 44 runs: from 7 s (12 atoms, 6×6×6 k-mesh) to 68 s (24 atoms, 108 k-points) on 16 vCPUs, summing to 24 min.", "r²SCAN DFPT permittivity and Born charges with their ground state (12 atoms, 105 k-points, further k-points of its own for the field's response): 13 s on 16 vCPUs (Intel Xeon).", "phonopy, phonon spectrum and thermal properties from given force constants (12 atoms): 5 s on 4 vCPUs (Intel Xeon).", "phonopy, phonon density of states from given force constants (12 atoms): 2 s on 4 vCPUs (Intel Xeon).", "phonopy, phonon dispersion from given force constants (12 atoms): 1 s on 4 vCPUs (Intel Xeon).", "Together these used 6.6 vCPU-hours."]}}